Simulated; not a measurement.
{"material": "amorphous Hf₆₆Ti₂₈Nb₆ oxide", "family": "amorphous high-κ oxides", "design": {"base": "Hf", "second": "Ti", "second_percent": 28, "third": "Nb", "third_percent": 6, "fourth": null, "fourth_percent": 0, "nitrogen": 0}, "nominal_atomic_percent": {"Hf": 21.78, "Nb": 1.98, "O": 67.0, "Ti": 9.24}, "method": "One cell of this glass, which learned potentials quenched from the melt and DFT then relaxed. One cell's values scatter about the glass's. Springs kept the hot anions from pairing. So fast a quench leaves more disorder than a real glass has, and the composition may really crystallise or unmix. VASP then calculated the cells in r²SCAN+rVV10 at one k-point, without spin. A cell counts as relaxed if no force is over 0.15 eV/Å. A learned potential proposes how the ions follow a strain or a field, and directions in which it slides are pinned. That can leave one cell's modulus a fifth too high. The moduli are Voigt's averages, an upper bound. Neighbours are counted within 1.32 times the cation's usual distance to its three nearest anions, and their means are over the cations. The mean bond length averages each kind of bond's median. The formation energy is from the elements' crystals and molecules, whose runs had their own cutoff and k-meshes, with no correction. The electrons' responses are plain r²SCAN's. The spectrum is of independent electrons on a finer mesh, with the empty bands raised by HSE06's shift. Tauc's line is fitted where α is 30,000 to 200,000 per cm, and no gap is given where it ends well below the cells' lowest transitions. The index is at 633 nm, from ε∞ in a finite field, with that spectrum's dispersion.", "check_against_measurements": {"summary": "Against measurements on dense films and bulk glasses of oxides and oxynitrides, this method's mean error, and its root-mean-square error in a change, were: density 1% low and 5% (45 cases); Young's modulus 18% low and 21% (29 cases); index 1% high and 3% (34 cases); dielectric constant κ 3% low and 37% (76 cases); Tauc gap 13% low and 23% (31 cases, and 1 with no value). Over amorphous materials of all sorts, they were 1% high and 2% for 50 bond lengths, and 1% high and 13% for 53 coordination numbers. No formation energy or thermal conductivity was compared.", "properties": {"density": {"bar": "met", "least_change_taken_as_resolved": "12%"}, "Young's modulus": {"bar": "missed, with an error in a change of 21% (23% among films), against a bar of 11% and 64% for predicting no change", "least_change_taken_as_resolved": "26%"}, "refractive index": {"bar": "missed, with an error in a change of 4.1% among films, against a bar of 3.5% and 19% for predicting no change", "least_change_taken_as_resolved": "7%"}, "dielectric constant κ": {"bar": "missed, with an error in a change of 37% (45% among films), against a bar of 15% and 90% for predicting no change", "least_change_taken_as_resolved": "57%"}, "Tauc gap": {"bar": "missed, with an error in a change of 23%, against a bar of 9% and 39% for predicting no change", "least_change_taken_as_resolved": "26%"}, "mean bond length": {"bar": "missed, with an error in a change of 2.7% among films, against a bar of 2% and 22% for predicting no change", "least_change_taken_as_resolved": "4%"}, "mean coordination number": {"bar": "missed, with an error in a change of 13% (15% among films), against a bar of 10% and 69% for predicting no change", "least_change_taken_as_resolved": "17%"}}}, "atoms_in_the_cell": {"Hf": 21, "Nb": 2, "O": 65, "Ti": 9}, "density_g_per_cm3": 7.704, "youngs_modulus_gpa": 166.013, "mean_coordination": 6.219, "mean_bond_length_angstrom": 2.053, "formation_energy_ev_per_atom": -3.586, "static_dielectric_constant": 21.927, "refractive_index": 2.187, "tauc_gap_ev": 4.46, "bulk_modulus_gpa": 145.274, "shear_modulus_gpa": 63.386, "electronic_dielectric_constant": 4.598, "hse06_gap_between_levels_at_gamma_ev": 4.541, "failures": [], "structure_from_the_learned_potential": {"cubic_cell_side_angstrom": 10.54, "positions_angstrom": {"Hf": [[7.558, 1.436, 4.563], [2.623, 0.251, 6.149], [7.833, 3.652, 10.146], [7.131, 1.141, 7.858], [6.114, 4.106, 2.452], [0.815, 7.124, 9.598], [8.194, 8.22, 8.002], [5.482, 8.393, 6.262], [3.463, 6.664, 1.158], [10.02, 0.128, 6.362], [7.485, 0.954, 1.435], [4.619, 2.863, 5.201], [5.681, 8.781, 2.654], [8.502, 8.657, 4.005], [9.74, 10.262, 10.107], [5.192, 9.382, 9.844], [0.615, 3.182, 9.744], [10.26, 3.149, 2.484], [7.488, 7.034, 0.439], [0.609, 6.741, 2.887], [0.396, 7.464, 6.176]], "Nb": [[6.513, 5.029, 7.586], [3.434, 5.985, 4.376]], "O": [[2.716, 0.222, 8.382], [3.657, 2.109, 6.953], [7.829, 5.514, 9.194], [1.657, 10.258, 1.602], [6.009, 2.46, 3.696], [2.837, 6.405, 9.788], [7.974, 1.045, 9.938], [9.138, 8.707, 6.066], [7.678, 7.923, 2.225], [4.12, 9.631, 5.755], [9.317, 0.053, 1.489], [4.217, 7.327, 3.188], [9.402, 0.055, 4.395], [9.472, 6.842, 4.534], [0.93, 1.681, 2.95], [10.106, 3.406, 4.644], [8.334, 4.752, 6.557], [0.098, 5.25, 9.623], [6.677, 3.148, 8.47], [9.081, 10.178, 8.158], [4.927, 5.473, 8.488], [6.786, 9.65, 7.203], [0.608, 1.145, 9.931], [1.707, 10.16, 4.176], [9.17, 8.052, 10.112], [9.815, 6.942, 7.861], [6.874, 6.939, 7.058], [8.537, 1.532, 6.395], [1.676, 7.01, 4.651], [2.66, 4.203, 5.281], [1.458, 3.566, 1.091], [3.281, 1.457, 4.609], [4.37, 4.762, 1.109], [1.765, 7.002, 7.67], [3.441, 8.924, 0.141], [6.16, 10.037, 0.971], [0.906, 3.713, 7.709], [5.362, 0.66, 8.889], [7.326, 5.127, 1.103], [6.513, 2.702, 0.956], [10.276, 8.585, 2.944], [9.292, 3.285, 8.682], [4.446, 8.244, 8.198], [6.089, 1.578, 6.046], [5.432, 7.469, 0.929], [0.88, 9.175, 9.627], [2.409, 5.667, 2.698], [7.528, 4.742, 3.836], [3.433, 1.202, 0.16], [8.446, 2.207, 2.885], [3.691, 2.438, 2.354], [9.499, 3.097, 0.62], [0.909, 1.566, 6.178], [1.337, 7.207, 1.066], [6.783, 8.228, 9.464], [5.657, 4.284, 6.196], [6.497, 8.22, 4.52], [4.235, 10.131, 2.81], [0.171, 5.287, 6.109], [7.108, 10.386, 3.357], [2.807, 3.191, 9.458], [4.709, 4.677, 3.865], [4.082, 6.715, 6.067], [1.075, 9.393, 6.544], [10.06, 5.132, 2.754]], "Ti": [[2.963, 0.789, 2.9], [0.381, 10.403, 3.003], [3.234, 3.242, 0.826], [2.225, 10.332, 10.39], [9.805, 4.901, 7.827], [1.064, 3.498, 5.904], [3.725, 1.673, 8.717], [3.587, 6.679, 8.066], [9.014, 5.0, 4.751]]}}, "structure_relaxed_by_dft": {"cubic_cell_side_angstrom": 10.522, "positions_angstrom": {"Hf": [[7.543, 1.432, 4.553], [2.616, 0.243, 6.142], [7.81, 3.652, 10.138], [7.135, 1.135, 7.847], [6.086, 4.086, 2.438], [0.806, 7.111, 9.583], [8.179, 8.204, 7.987], [5.475, 8.373, 6.246], [3.457, 6.671, 1.154], [9.994, 0.123, 6.348], [7.46, 0.945, 1.43], [4.615, 2.85, 5.181], [5.669, 8.755, 2.651], [8.481, 8.654, 3.989], [9.716, 10.23, 10.096], [5.175, 9.371, 9.822], [0.613, 3.163, 9.725], [10.233, 3.137, 2.474], [7.468, 7.019, 0.437], [0.612, 6.73, 2.89], [0.393, 7.453, 6.169]], "Nb": [[6.506, 5.018, 7.572], [3.417, 5.963, 4.371]], "O": [[2.73, 0.202, 8.362], [3.642, 2.099, 6.936], [7.825, 5.517, 9.185], [1.667, 10.243, 1.605], [5.992, 2.44, 3.681], [2.826, 6.394, 9.769], [7.961, 1.04, 9.923], [9.116, 8.696, 6.053], [7.678, 7.922, 2.205], [4.128, 9.634, 5.731], [9.3, 0.057, 1.494], [4.202, 7.318, 3.169], [9.386, 0.059, 4.381], [9.453, 6.833, 4.526], [0.932, 1.681, 2.951], [10.087, 3.395, 4.633], [8.312, 4.756, 6.553], [0.102, 5.228, 9.603], [6.67, 3.151, 8.458], [9.065, 10.165, 8.147], [4.936, 5.493, 8.496], [6.774, 9.643, 7.185], [0.606, 1.132, 9.921], [1.705, 10.132, 4.177], [9.17, 8.031, 10.096], [9.8, 6.93, 7.85], [6.865, 6.937, 7.05], [8.528, 1.531, 6.378], [1.672, 6.998, 4.652], [2.646, 4.211, 5.265], [1.451, 3.551, 1.095], [3.259, 1.461, 4.593], [4.367, 4.77, 1.103], [1.757, 6.984, 7.656], [3.432, 8.887, 0.153], [6.135, 10.018, 0.974], [0.9, 3.691, 7.699], [5.364, 0.669, 8.871], [7.304, 5.113, 1.112], [6.491, 2.692, 0.942], [10.264, 8.574, 2.941], [9.269, 3.27, 8.659], [4.444, 8.234, 8.186], [6.082, 1.594, 6.042], [5.431, 7.453, 0.913], [0.887, 9.156, 9.601], [2.405, 5.66, 2.69], [7.506, 4.72, 3.836], [3.432, 1.177, 0.152], [8.419, 2.212, 2.874], [3.704, 2.445, 2.336], [9.48, 3.094, 0.611], [0.907, 1.559, 6.166], [1.324, 7.197, 1.063], [6.793, 8.258, 9.462], [5.607, 4.286, 6.202], [6.493, 8.193, 4.508], [4.234, 10.118, 2.811], [0.173, 5.27, 6.099], [7.092, 10.356, 3.355], [2.794, 3.177, 9.446], [4.705, 4.663, 3.856], [4.085, 6.713, 6.049], [1.074, 9.374, 6.536], [10.048, 5.119, 2.757]], "Ti": [[2.964, 0.799, 2.883], [0.386, 10.383, 3.001], [3.23, 3.257, 0.815], [2.22, 10.301, 10.369], [9.795, 4.884, 7.818], [1.053, 3.478, 5.886], [3.728, 1.665, 8.695], [3.578, 6.668, 8.059], [8.992, 4.997, 4.743]]}}, "run_times": ["melt and quench on the learned potential PET-MAD-S 1.6 (with VASP's single points, to correct its pressure), 6 runs (97 to 103 atoms): 6,106 to 11,643 s each on 4 vCPUs (AMD EPYC, Intel Xeon).", "r²SCAN+rVV10 relaxation in VASP, 6 runs (97 to 103 atoms): 323 to 2,230 s each on 16 vCPUs (AMD EPYC, Intel Xeon).", "r²SCAN response to a field in VASP, 4 runs (97 to 103 atoms): 1,819 to 2,492 s each on 16 vCPUs (AMD EPYC).", "r²SCAN+rVV10 force constants in VASP, 4 runs (97 to 103 atoms): 936 to 1,815 s each on 16 vCPUs (AMD EPYC).", "r²SCAN+rVV10 elastic constants in VASP, 6 runs (97 to 103 atoms): 1,133 to 3,286 s each on 16 vCPUs (AMD EPYC, Intel Xeon).", "HSE06 levels in VASP, 4 runs (97 to 103 atoms): 187 to 370 s each on 16 vCPUs (AMD EPYC, Intel Xeon).", "r²SCAN optical spectrum in VASP, 4 runs (97 to 103 atoms): 536 to 741 s each on 16 vCPUs (AMD EPYC, Intel Xeon)."]}